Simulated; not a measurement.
{"fragment": "OC(O)CC(O)CO", "formula": "C4O4", "face": "Cu(111)", "about": "Part of a network of reactions for the thermal atomic layer deposition of Cu on itself. The slab was cut from the crystal at rev-vdW-DF2's lattice (a = 3.608 Å), and is 6.2 Å thick, with its lowest 50% of atoms held. In rev-vdW-DF2's tests of this slab with Cl, CO and an adatom, a finer k-mesh than the energies' moved an energy of adsorption by up to 0.02 eV (1.4%), a wider cell (where the site was the same) by 0.03 eV (2.2%), and more held layers by 0.04 eV (3.0%), where the percentages are of those energies' mean size.", "method": "Plane-wave PAW DFT. rev-vdW-DF2 made the structures and vibrations, from starts that learned potentials proposed, and r²SCAN+rVV10, optB88-vdW and RPBE are single points on those structures. optB88-vdW is close kin to rev-vdW-DF2, so their agreement shows little, and RPBE has no dispersion, so it binds large fragments too weakly. A star marks what is adsorbed. Each fragment is alone in its cell on a clean face, where a film that grows is crowded and rough. Energies are electronic, with no zero-point energy unless they say so. The slab is Cu64, with its lowest 32 atoms held, in a cell of 0.90 nm² by 22.5 Å, with a dipole correction. Its k-mesh is 2×2 shifted for structures and 4×4 shifted for energies, which are extrapolated from a Gaussian smearing of 0.2 eV. Each energy had a search for lower electronic states. rev-vdW-DF2's also tested for a magnet, and the other methods have spin only where it found one. Free molecules and solids were relaxed in rev-vdW-DF2 too, in cells and meshes of their own, and each method has one cutoff for them and the slab. Atoms count as bonded within 1.22 times the sum of their covalent radii plus 0.1 Å, and hollows of different stacking aren't told apart. Wavenumbers are with the slab held still, so by the reduced mass the stretch of a bond to one of its atoms is too low, by up to about half where that atom is much the lighter.", "search": "The learned potential PET-MAD relaxed 112 starts, which were made by docking it at random sites. It then tried 96 changes to the lowest. Another learned potential relaxed 144 more starts. DFT relaxed 5 of the proposed structures.", "known_errors": ["Against 9 binding energies of H, O and small molecules on Ru, Rh and Ir, derived from measurements, the mean absolute error was 0.33 eV (29% of the mean size) in rev-vdW-DF2, 0.49 (43%) in r²SCAN+rVV10, 0.33 (29%) in optB88-vdW and 0.29 (25%) in RPBE. In rev-vdW-DF2, all of them were too strong. RPBE's error is mostly that of NH₃ and two alkanes, which it binds too weakly or not at all. In rev-vdW-DF2, 7 differences between them of over 0.2 eV (0.61 on average) were 25% off, and 100% had the right sign. So rev-vdW-DF2 missed our pass mark (0.2 eV and 25%, with differences under 50% off and 85% right in sign). Trends between faces are barely tested. No measured case had a halogen, a precursor or a large ligand, or was on Mo or a compound.", "No measured case had B, Si, P, a bare cluster or a C–C scission, and the error in an energy of formation grows with each atom.", "A random 75 early fragments were searched again, about three times as hard and from another seed. In rev-vdW-DF2 that found a state over 0.1 eV lower (3% of a mean formation energy) in 6 of them, by at most 0.8 eV. The larger ones among them had had about 50 to 65 starts on PET-MAD, where later ones have 112."], "first_starts_that_became_something_else_on_PET-MAD": {"cyclo[C(O)C(O)CC(O)O]*": 17, "OC(O)CCO* + CO*": 6, "cyclo[C(C(O)2)C(O)C(O)]*": 4, "cyclo[C(C(CO)(O))C(O)O]*": 1}, "formation_energy_eV": {"reaction": "4 H2O(g) + 4 CH4(g) → OC(O)CC(O)CO* + 12 H2(g)", "rev-vdW-DF2": 9.04, "r²SCAN+rVV10": 9.67, "optB88-vdW": 8.76, "RPBE": 10.9, "range": "2.14 eV, 22% of their mean size (0.91 eV without RPBE)", "signs": "agree"}, "in_rev-vdW-DF2": {"bonded": "C to 1 Cu; C to 2 Cu; O to 2 Cu", "bonds_to_the_slab_Å": {"C2–Cu(s)": [2.0], "C5–Cu(s)": [2.0, 2.06], "O8–Cu(s)": [1.99, 2.04]}, "own_bonds_Å": {"O1–C2": 1.18, "C2–C3": 1.65, "C3–O4": 1.2, "C3–C5": 1.44, "C5–C6": 1.51, "C6–O7": 1.21, "C6–O8": 1.38}, "bader_charge_e": -1.2, "bader_charges_e": {"O1": -1.04, "C2": 0.86, "C3": 0.97, "O4": -1.0, "C5": -0.35, "C6": 1.48, "O7": -1.06, "O8": -1.07}, "work_function_eV": {"clean": 5.02, "with_it": 6.49}, "d_band_centre_of_the_bonded_atoms_when_clean_eV": -2.44, "largest_move_of_a_slab_atom_Å": 0.22, "wavenumbers_cm-1": "35 44 49 67 187 194 216 246 275 285 332 367 441 513 597 633 687 722 869 939 1063 1669 1710 1771", "poses_and_their_eV_above_it_on_the_structures_mesh": [["C to 1 Cu; C to 2 Cu; O to 2 Cu", 0.0], ["C to 1 Cu (×2); O to 1 Cu; C to 2 Cu; O to 2 Cu", 0.11], ["C to 1 Cu (×2); O to 2 Cu (×2); C to 2 Cu", 0.14], ["C to 1 Cu (×2); O to 2 Cu (×2); C to 2 Cu", 0.23]], "structure_Å": "O1 0.00 0.00 2.64; C2 -0.55 -0.82 1.99; C3 -1.27 -2.17 2.60; O4 -1.70 -2.02 3.72; C5 -1.25 -3.28 1.69; C6 -1.62 -4.58 2.35; O7 -1.44 -4.85 3.51; O8 -2.17 -5.52 1.49; Cu(s) -1.03 -0.79 0.05; Cu(s) 0.18 -3.11 0.21; Cu(s) -2.36 -2.98 0.05; Cu(s) -3.62 -5.24 0.07; Cu(s) -0.98 -5.35 -0.09"}, "doubts": ["Some of these results are doubtful; see the notes after them."], "notes_on_the_results": {"doubts": ["In DFT 1 of its 5 starts didn't stay whole, and the lowest of those became cyclo[C(O)C(O)CC(O)O]*, so this minimum may be a high and short-lived one, whose energy is no guide to how strongly the face binds it."]}, "run_times": ["a search for a fragment's poses with the learned potential PET-MAD (72 atoms): 836 s on 16 vCPUs (AMD EPYC).", "relaxations with a learned potential, and not DFT (72 atoms): 35 s on one shared H100.", "rev-vdW-DF2 relaxation of a slab, 6 runs (64 to 72 atoms): 33 to 419 s each on 16 vCPUs (AMD EPYC, Intel Xeon).", "rev-vdW-DF2 single point on a slab, with a search for lower electronic states, 3 runs (64 to 72 atoms): 61 to 504 s each on 16 vCPUs (AMD EPYC, Intel Xeon).", "r²SCAN+rVV10 single point on a slab, with a search for lower electronic states, 2 runs (64 to 72 atoms): 156 to 249 s each on 16 vCPUs (AMD EPYC).", "optB88-vdW single point on a slab, with a search for lower electronic states, 2 runs (64 to 72 atoms): 51 to 67 s each on 16 vCPUs (AMD EPYC).", "RPBE single point on a slab, with a search for lower electronic states, 2 runs (64 to 72 atoms): 42 to 65 s each on 16 vCPUs (AMD EPYC, Intel Xeon).", "rev-vdW-DF2 force constants of an adsorbate by finite differences in the DFT code, 2 runs (72 atoms): 338 to 427 s each on 16 vCPUs (AMD EPYC, Intel Xeon)."]}